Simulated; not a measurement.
{"formula": "ZnO", "space_group": "P6_3mc", "property": "point defect", "of": {"defect": "Ga on Zn's site"}, "method": {"name": "HSE06 supercell at one k-point, with the atoms relaxed from where r²SCAN left them after a search in PBEsol, and corrected for its size, with r²SCAN's changes of energy in a larger supercell of 140 atoms", "program": "VASP 6.6.1, with our DFT code for the band gap and the permittivities, and pydefect 0.10.1 for the correction", "known_error": "Twenty donors' levels were 0.13 eV from measured ones on average, but the eight deeper than 0.1 eV were 0.3 off and the worst 1.2; those tests had no larger supercell and no relaxation in the hybrid. This method failed a later check on impurities of many sorts, though it would have passed without the cases in Ge. It missed 11 of 52 measured levels, and we allowed at most a fifth. With each missed one put at a band edge, it was off by 17% of the gap on average, and a guess of mid-gap by 24%. That leaves out 54 more, which it hadn't settled or hadn't been run for. Of the 33 in hosts other than Ge it missed 2, and was off by 9%, against that guess's 24%."}, "notes": ["Charges from +1 to −1 were calculated, in a supercell of 72 atoms whose images lie 9.7 Å apart. There, at one mean-value k-point, away from Γ, VASP relaxed eight defect structures with PBEsol, and then, with r²SCAN, the best at each charge that the defect held. A relaxation stops, often at its first step in the second functional, once it is predicted to gain under 4 meV more in the first or 8 meV in the second, and that gain is counted. One that runs out of steps may have up to 50 meV left. The size correction (after Kumagai and Oba) uses a static permittivity of 8.8 to 9.7 by axis.", "A DX centre isn't ruled out, since the search has missed that deep state of charge −1 in other such donors. Only the nearest neighbours are listed, so longer bonds may be left out.", "The remaining notes are on the crystal's structure and ground state.", "The gap of an oxide of Zn, Cd, In or tetravalent Sn in r²SCAN is often half the real one."], "caution": "Some of these results are doubtful; see the notes after them.", "values": {"host_band_gap_eV": 2.53, "stable_charges": [1, 0], "further_charges_may_be_stable": true, "transition_levels": [{"charges": "+1/0", "above_valence_band_eV": 2.49, "below_conduction_band_eV": 0.03, "kind": "shallow donor"}]}, "measured": ["Measured on ZnO (P63mc): defect level below the conduction band 54.5 meV (for Ga, donor, two-electron satellite photoluminescence).", "Measured on ZnO (P63mc): defect level below the conduction band 54.6 meV (for Ga, donor, photoluminescence).", "Measured on ZnO (wurtzite, P63mc): defect level below the conduction band 54.5 meV (for Ga, donor, Zn site).", "Measured on ZnO (P63mc): defect level below the conduction band 55 meV (for Ga, shallow donor)."], "structure": {"cell": {"a": 3.235, "c": 5.212}, "sites": [["Zn", "2b", "1/3", "2/3", 0], ["O", "2b", "1/3", "2/3", 0.3795]], "relaxed_in": "r²SCAN", "starting_structure": "a measured one from the Crystallography Open Database"}, "ground_state": {"method": "r²SCAN", "program": "our DFT code", "energy_above_hull_meV_per_atom": 0, "magnetic_order": "none"}, "notes_on_the_results": {"notes": ["VASP then relaxed the perfect cell and two of the defect's structures in HSE06, on the same lattice. The perfect cell's atoms hardly moved. The valence-band top is the perfect cell's highest level, moved by r²SCAN's step from its k-point to the true top, and the gap of 2.5 eV is HSE06's by our DFT code.", "With r²SCAN, VASP also relaxed the states that are stable or nearly so in a larger supercell, of 140 atoms whose images lie 12.4 Å apart, and corrected them likewise. That changed their energies by −0.02 eV at +1. HSE06 wasn't run in that cell, and its energies at those charges are given the same changes.", "As the Fermi level rises through the gap, the defect's charge goes from +1 to 0. (+1/0) is shallow: no deeper state of its electron was found, and a hydrogen-like model with a calculated band mass of 0.2 free-electron masses binds it by roughly 0.034 eV. No negative state was found to be stable in the gap.", "Counting from the valence-band top, the study from r²SCAN's energies, in the same gap, has (+1/0) shallow, about 0.034 eV from the conduction-band bottom by a hydrogen-like model.", "At a charge of +1, it has 4 O at 1.86 Å, where Zn had 4 O at 1.97 Å.", "In HSE06 some of the charge is in a band at a charge of 0, so that state is left out.", "The defect's own relaxation in HSE06 gained 0.00 eV at +1.", "These further numbers aren't settled. A state at a charge of 0 isn't counted, since some of the charge is in a band. If it is counted, then by HSE06's own states, at +1 and 0, (+1/0) lies 0.44 eV inside the conduction band. The energy of so spread an electron depends on the cell. At its one k-point, the perfect crystal's lowest empty level lies 0.88 eV above the conduction-band bottom, and the electron gains up to 0.15 eV by exchange with itself.", "A shallow level's depth isn't the hybrid's own, since the model takes its mass and permittivity from the study in r²SCAN. HSE06 often makes so wide a gap too narrow, by a few tenths of an eV or, in the widest, by over 2 eV, so levels may lie further from one edge or both than is given, and one just inside the true gap may be missed."]}, "run_times": {"this_property": ["Our DFT code, r²SCAN single point (4 atoms, 245 k-points): 4 s on 4 vCPUs (Intel Xeon Platinum 8488C).", "Our DFT code, HSE06 single point with band energies (4 atoms, 405 k-points, bands at 1 k-point): 16 s on 16 vCPUs (AMD EPYC).", "Our DFT code, r²SCAN single point with band energies (4 atoms, 486 k-points, bands at 4 k-points): 6 s on 4 vCPUs (Intel Xeon Platinum 8488C).", "Our DFT code, r²SCAN DFPT Γ-point phonons, permittivity and Born charges with their ground state (4 atoms, 600 k-points, 600-point k-mesh for the density and further k-points of its own for the field's response): 44 s on 4 vCPUs (Intel Xeon).", "pydefect, finite-size charge corrections, 9 runs: 2 s each on 4 vCPUs, summing to 18 s.", "Its runs, timed or not, include those on the perfect crystal, and the semilocal search for the defect's structures."]}}